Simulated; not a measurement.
{"title": "On fluorinated α-Al₂O₃(0001), with 10.2 F per nm², one Al atom takes 1 CH₃CN", "sort": "ligand addition", "process": "A model of a step in thermal atomic layer etching. Materials and reagents are varied systematically, so this pair needn't be a known or workable etch.", "surface": "fluorinated α-Al₂O₃(0001), with 10.2 F per nm². The reacting atom is one of the top Al atoms, chosen for its bonds to F. As prepared it has 2 O and 2 F as neighbours, of which 1 F is terminal. But the starting surface here is a rebuilt form that a search found, 0.97 eV below the prepared one in r²SCAN+rVV10, in which the Al atom has moved 5.5 Å and has 3 F and 3 O as neighbours.", "notation": "Each energy is that of its equation's right side less the left, so it's negative where energy is released. What isn't in square brackets is a gas.", "series": [{"series": "On fluorides and fluorinated surfaces, a metal atom takes 1 CH₃CN", "what_changes": "the surface", "here": "fluorinated α-Al₂O₃(0001), with 10.2 F per nm²"}, {"series": "On fluorinated α-Al₂O₃(0001), with 10.2 F per nm², one Al atom takes 1 of a neutral base", "what_changes": "the ligand", "here": "CH₃CN"}, {"series": "On fluorinated α-Al₂O₃(0001), with 10.2 F per nm², one Al atom takes one CH₃CN after another", "what_changes": "their number", "here": 1}], "method": {"slab": "The slab was cut from the bulk crystal, with 4 Al–O₃–Al layers, of which the lowest is held. Some of the top layer's O were each exchanged for two F, at places that were sought with the learned potential PET-MAD and ranked in r²SCAN+rVV10. Its back has the same ending, which is held too. For this record DFT relaxed all but the 42 held atoms of the slab's 154 (Al₅₆O₇₀F₂₈), in a periodic cell of 12.58 by 12.58 Å at 120° (1.37 nm²) that is 30 Å high.", "dft": "Plane-wave PAW DFT in our DFT code, with a cutoff of 570 eV (around which the plane waves fade out), the Γ point alone, Gaussian smearing of 0.02 eV and a dipole correction. Each gas is one molecule in a box, at the same cutoff. Structures were converged on r²SCAN+rVV10's own forces, to 0.03 eV/Å unless a doubt says otherwise, by our optimiser, in which a learned potential only chooses the next point. Each energy is then a single point with a search for lower electronic states, magnetic ones included. The values in HSE06-D3(BJ), rev-vdW-DF2, RPBE and ωB97M-V are such single points on r²SCAN+rVV10's structures, and not those methods' own minima or saddles. RPBE has no dispersion term, so can put a state that dispersion binds, as it does a large adsorbed molecule, far too high.", "search": "Each changed surface was searched with the potential PET-MAD-S 1.6, learned from r²SCAN without spin, with D3(BJ) added, in 432 to 672 relaxations from random starts, short hot dynamics, ligands placed anew and hops of anions. Only forms in which every ligand is whole and bonded to the reacting atom, and no other metal atom has moved by over 1.6 Å, were counted. Those counts include a deeper search, from new starts and with more moves of anions, for the starting surface, the surface with 1 CH₃CN on its Al atom and the surface without its Al atom and 3 F. The prepared surface stays the start unless DFT puts another form over 0.1 eV lower. A further search began from a form of the state before that DFT had relaxed. The vacancy was also searched without the limit on moves, which found nothing over 0.1 eV below the given form. More starts were then made from these states' forms and their relatives' (with other ligands, or more or fewer, on this slab or a like one), and most were first relaxed and ranked with a second learned potential. Such a start led DFT to the given form of [the starting surface] and [the surface without its Al atom and 3 F]. This record's counts and times leave out that ranking, and the starts that weren't kept. Molecules' shapes and spins were searched with the learned potential OrbMol-v2. DFT relaxed the lowest one or few of each, and its own lowest is given. A lower form may exist."}, "known_errors": ["This sort of step hasn't been checked against measurements on surfaces.", "A search with twice the effort and another seed led DFT to a form of one of the changed surfaces over 0.1 eV lower in 11 of 46 repeated cases (by up to 1.33 eV). Those repeats were made without any deeper search. On halides, slabs with 1.5 to 2.1 times the atoms changed 12 cases' energies by 0.076 eV on average (2.1% of their mean size), and by at most 0.22. VASP, on the same structures and where it found the same total moments, changed 26 cases' energies by 0.035 eV on average (1.3% of their mean size), and by at most 0.18. A finer k-mesh changed 24 cases' energies by 0.007 eV on average (0.2% of their mean size), and by at most 0.08.", "With two or more ligands on the atom, one search alone can miss a far lower form. ", "Molecules and crystals passed our check of the changes between like cases, against measured or tabulated enthalpies, which include the vibrations that these energies lack. r²SCAN+rVV10's mean errors, with their shares of the enthalpies' mean size, were 0.17 eV (5%) for 19 sublimations of halides, 0.10 eV (9%) for 13 gaseous dimers and adducts, 0.31 eV (33%) for 9 gas reactions that each exchange two to four F for Cl (half of it from InF₃ alone) and 0.33 eV (35%) for 4 reactions that form gaseous acetylacetonates. In the first two groups its values mostly lie above the enthalpies. On r²SCAN+rVV10's structures the four shares were 4, 8, 50 and 52% in HSE06-D3(BJ); 11, 10, 39 and 46% in rev-vdW-DF2; 43, 42, 41 and 53% in RPBE; 4, 5, 35 and 24% in ωB97M-V.", "Energies are electronic ones, extrapolated to no smearing, with no zero-point, thermal or entropy terms and no spin–orbit coupling. They hold for this slab and coverage, and the slab's size wasn't varied for this case.", "These are differences between minima. No barrier was calculated, nor any decomposition of the ligands, and each gas is the one written molecule, though some would condense or form larger ones."], "values": [{"quantity": "energy to take up the last ligand", "definition": "[the starting surface] + CH₃CN → [the surface with 1 CH₃CN on its Al atom]", "eV": {"r²SCAN+rVV10": -1.87, "HSE06-D3(BJ)": -1.89, "rev-vdW-DF2": -1.75, "RPBE": -1.26, "ωB97M-V": -1.79}, "agreement": "The 4 methods with dispersion agree on the sign, and span 0.14 eV, or 7% of r²SCAN+rVV10's value. RPBE, without dispersion, has the same sign as r²SCAN+rVV10."}, {"quantity": "energy for the atom to leave with its ligands", "definition": "[the surface with 1 CH₃CN on its Al atom] → [the surface without its Al atom and 3 F] + AlF₃(CH₃CN)", "eV": {"r²SCAN+rVV10": 4.83, "HSE06-D3(BJ)": 4.75, "rev-vdW-DF2": 4.29, "RPBE": 2.98, "ωB97M-V": 4.69}, "agreement": "The 4 methods with dispersion agree on the sign, and span 0.54 eV, or 11% of r²SCAN+rVV10's value. RPBE, without dispersion, has the same sign as r²SCAN+rVV10."}, {"quantity": "energy for the atom to leave as its plain halide", "definition": "[the starting surface] → [the surface without its Al atom and 3 F] + AlF₃", "eV": {"r²SCAN+rVV10": 4.46, "HSE06-D3(BJ)": 4.29, "rev-vdW-DF2": 3.89, "RPBE": 2.86, "ωB97M-V": 4.3}, "agreement": "The 4 methods with dispersion agree on the sign, and span 0.57 eV, or 13% of r²SCAN+rVV10's value. RPBE, without dispersion, has the same sign as r²SCAN+rVV10."}, {"quantity": "energy of the whole removal from this site", "definition": "[the starting surface] + CH₃CN → [the surface without its Al atom and 3 F] + AlF₃(CH₃CN)", "eV": {"r²SCAN+rVV10": 2.96, "HSE06-D3(BJ)": 2.85, "rev-vdW-DF2": 2.54, "RPBE": 1.72, "ωB97M-V": 2.9}, "agreement": "The 4 methods with dispersion agree on the sign, and span 0.42 eV, or 14% of r²SCAN+rVV10's value. RPBE, without dispersion, has the same sign as r²SCAN+rVV10."}], "notes": ["With 1 CH₃CN, 1 of the surface's own F has gone to a new site, and that state's energy includes this, on which the methods can differ much."], "states": {"about": "All of these are r²SCAN+rVV10's, unless a key names another method. An atom's number is its place in the cell, and a bonded neighbour is any atom within about 1.3 times the sum of the covalent radii. A slab's gap and edges are those of the whole thin slab at its k-points, surface states and underside included, so they aren't the material's own. Where a molecule has no bound empty level, its LUMO is a state of its box. The dipole is the whole cell's, and is positive where its positive end is on top. Numbers differ from state to state. Positions are those of the reacting atom, its ligands and their bonded neighbours, or of the atoms around a vacancy, with the vacuum along +z.", "each": [{"state": "the starting surface", "formula": "Al₅₆O₇₀F₂₈", "other_starts_relaxed_by_dft_lie_higher_by_eV": [0.2, 0.27, 0.4, 0.97], "bonded_neighbours_Å": {"Al144": "F136 1.73, F149 1.85, F150 1.91, O127 1.89, O125 1.92, O121 1.93"}, "bonds_that_tie_it_to_the_surface_Å": {"Al144": [1.73, 1.85, 1.89, 1.91, 1.92, 1.93]}, "bader_charges_e": {"Al144": 2.62}, "gap_eV": {"r²SCAN+rVV10": 5.84, "HSE06-D3(BJ)": 6.89}, "band_edges_from_the_vacuum_eV": {"r²SCAN+rVV10": {"highest_filled": -8.89, "lowest_empty": -3.05}, "HSE06-D3(BJ)": {"highest_filled": -9.8, "lowest_empty": -2.9}}, "dipole_e_Å": 0.89, "positions_Å": "O121 10.51 3.51 14.92; O125 9.64 1.13 14.73; O127 12.09 1.51 14.76; F136 9.49 2.67 16.96; Al144 10.77 1.96 16.04; F149 10.54 0.27 16.77; F150 12.40 2.51 16.88"}, {"state": "the surface with 1 CH₃CN on its Al atom", "formula": "Al₅₆C₂H₃NO₇₀F₂₈", "other_starts_relaxed_by_dft_lie_higher_by_eV": [0.04, 1.29, 1.4, 1.4], "bonded_neighbours_Å": {"Al144": "F136 1.77, F152 1.90, O127 1.85, O125 1.94, O121 1.94, N155 1.93"}, "bonds_that_tie_it_to_the_surface_Å": {"Al144": [1.77, 1.85, 1.9, 1.94, 1.94]}, "ligands'_bonds_to_metal_atoms_Å": ["CH₃CN: N155–Al144 1.93"], "rise_from_its_starting_place_Å": 0.04, "bader_charges_e": {"Al144": 2.62, "N155": -1.53, "sum over the ligands": 0.05}, "gap_eV": {"r²SCAN+rVV10": 5.72, "HSE06-D3(BJ)": 7.07}, "band_edges_from_the_vacuum_eV": {"r²SCAN+rVV10": {"highest_filled": -8.16, "lowest_empty": -2.44}, "HSE06-D3(BJ)": {"highest_filled": -9.06, "lowest_empty": -1.99}}, "dipole_e_Å": 1.54, "positions_Å": "O121 9.67 1.13 14.69; O125 10.52 3.46 14.88; O127 12.22 1.39 15.10; F136 9.26 2.55 16.82; Al144 10.75 1.95 16.08; F152 10.41 0.23 16.81; N155 11.81 2.92 17.37; C156 12.56 3.63 17.88; C157 13.51 4.51 18.47; H158 13.11 5.52 18.50; H159 13.75 4.16 19.48; H160 14.43 4.50 17.87"}, {"state": "CH₃CN", "formula": "C₂H₃N", "bader_charges_e": {"N1": -1.26}}, {"state": "the surface without its Al atom and 3 F", "formula": "Al₅₅O₇₀F₂₅", "other_starts_relaxed_by_dft_lie_higher_by_eV": [0.55, 0.56, 0.66, 0.76, 0.76, 0.93], "bonded_neighbours_Å": {"O125": "Al143 1.69, Al119 1.81, Al106 1.92", "O127": "Al144 1.74, Al113 1.78, Al106 1.87", "O121": "Al141 1.74, Al117 1.78, Al106 1.86", "Al141": "F147 1.64, F134 1.88, O133 1.74, O121 1.74", "Al143": "O125 1.69, O120 1.70, O129 1.71", "F148": "Al144 1.64", "Al119": "O133 1.77, O125 1.81, O88 1.90, O101 1.94, O98 2.00, F136 1.81", "F136": "Al119 1.81, Al110 1.83"}, "gap_eV": {"r²SCAN+rVV10": 5.66, "HSE06-D3(BJ)": 6.65}, "dipole_e_Å": 0.97, "positions_Å": "Al119 8.04 1.61 13.92; O121 10.47 3.60 14.77; O125 9.54 1.13 14.81; O127 12.18 1.55 14.78; F136 6.96 0.37 14.67; Al141 8.96 3.99 15.53; Al143 9.84 -0.53 15.00; F148 13.44 2.67 17.14"}, {"state": "AlF₃(CH₃CN)", "formula": "AlC₂H₃NF₃", "bonded_neighbours_Å": {"Al1": "F2 1.65, F3 1.65, F4 1.65, N5 1.97"}, "bader_charges_e": {"Al1": 2.61, "F2": -0.88, "F3": -0.88, "F4": -0.88, "N5": -1.45}, "homo_lumo_gap_eV": {"r²SCAN+rVV10": 6.28, "HSE06-D3(BJ)": 7.89}, "positions_Å": "Al1 7.12 10.04 7.43; F2 8.38 10.77 6.65; F3 6.09 9.16 6.49; F4 6.43 10.90 8.66; N5 8.05 8.62 8.42; C6 8.59 7.80 9.00; C7 9.28 6.76 9.72; H8 8.55 6.09 10.17; H9 9.89 7.21 10.50; H10 9.91 6.20 9.04"}, {"state": "AlF₃", "formula": "AlF₃", "bonded_neighbours_Å": {"Al1": "F4 1.63, F3 1.63, F2 1.63"}, "bader_charges_e": {"Al1": 2.6, "F4": -0.87}}]}, "run_times": ["r²SCAN+rVV10 relaxation in our DFT code, with the learned potential PET-MAD choosing the steps, 26 runs (150 to 160 atoms): 58 to 509 s each on 16 vCPUs (AMD EPYC, AMD EPYC 9755, Intel Xeon, Intel Xeon 6975P-C).", "r²SCAN+rVV10 single point in our DFT code, with a search for lower electronic states, 25 runs (150 to 160 atoms): 54 to 273 s each on 16 vCPUs (AMD EPYC, AMD EPYC 9755, Intel Xeon, Intel Xeon 6975P-C).", "search for low forms with the learned potential PET-MAD and D3(BJ), 9 runs (150 to 160 atoms): 703 to 7,473 s each on 16 vCPUs (AMD EPYC, Intel Xeon).", "search for low forms with the learned potential PET-MAD and D3(BJ), 2 runs (154 atoms): 2,964 to 3,187 s each on 32 vCPUs (AMD EPYC, Intel Xeon).", "rev-vdW-DF2 single point in our DFT code, with a search for lower electronic states, 4 runs (150 to 160 atoms): 95 to 110 s each on 16 vCPUs (AMD EPYC 9755, Intel Xeon 6975P-C).", "RPBE single point in our DFT code, with a search for lower electronic states, 4 runs (150 to 160 atoms): 62 to 79 s each on 16 vCPUs (AMD EPYC 9755).", "HSE06-D3(BJ) single point in our DFT code, with a search for lower electronic states, 4 runs (150 to 160 atoms): 13 to 21 s each on one H100.", "ωB97M-V single point in our DFT code, with a search for lower electronic states, 4 runs (150 to 160 atoms): 32 to 36 s each on one H100.", "search for a molecule's low forms with the learned potential OrbMol-v2, 3 runs (4 to 10 atoms): 13 to 21 s each on 8 vCPUs (AMD EPYC).", "r²SCAN+rVV10 relaxation of a molecule in our DFT code, with the learned potential OrbMol-v2 choosing the steps, 3 runs (4 to 10 atoms): 13 to 27 s each on 16 vCPUs (AMD EPYC).", "r²SCAN+rVV10 single point of a molecule in our DFT code, with a search for lower electronic states, 3 runs (4 to 10 atoms): 29 to 68 s each on 8 vCPUs (AMD EPYC, Intel Xeon).", "rev-vdW-DF2 single point of a molecule in our DFT code, with a search for lower electronic states, 3 runs (4 to 10 atoms): 18 to 59 s each on 8 vCPUs (AMD EPYC).", "RPBE single point of a molecule in our DFT code, with a search for lower electronic states, 3 runs (4 to 10 atoms): 10 to 82 s each on 8 vCPUs (AMD EPYC, Intel Xeon).", "HSE06-D3(BJ) single point of a molecule in our DFT code, with a search for lower electronic states, 2 runs (4 to 6 atoms): 20 to 26 s each on 8 vCPUs (AMD EPYC).", "a run of our DFT code that needed more memory (6 atoms): 226 s on 8 vCPUs (Intel Xeon).", "ωB97M-V single point of a molecule in our DFT code, with a search for lower electronic states, 2 runs (6 to 10 atoms): 77 to 88 s each on 16 vCPUs (AMD EPYC).", "HSE06-D3(BJ) single point of a molecule in our DFT code, with a search for lower electronic states (10 atoms): 43 s on 16 vCPUs (AMD EPYC).", "ωB97M-V single point of a molecule in our DFT code, with a search for lower electronic states (4 atoms): 63 s on 8 vCPUs (AMD EPYC)."]}